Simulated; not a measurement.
{"formula": "Ag3SbTe4", "space_group": "Pmn2_1", "property": "Mössbauer parameters", "of": {"nucleus": "121Sb"}, "method": {"name": "r²SCAN+rVV10", "program": "dft", "known_error": "In our tests its isomer shifts missed 16 measured ones by 0.5 mm/s on average, and its quadrupole couplings missed 83 measured ones of various elements, three of them Sb's, by 10% in the median."}, "notes": ["The parameters are for atoms at rest. Velocities are for the γ ray of 37.13 keV. The coupling is eQVzz, for the ground level's tabulated quadrupole moment Q of −543 mb (Stone, IAEA, INDC(NDS)-0833, 2021).", "The isomer shift is against InSb, from the density at the nucleus by a straight line that is fitted to the measured shifts of 16 sites. In our tests that line put InSb itself at +0.47 mm/s, and not at zero. How well it ranks similar crystals hasn't been tested.", "Spin–orbit coupling is left out, which can move the gradients at and beside Sb and Te. In our tests it moved some heavy elements' by next to nothing, and Bi's in Bi₂Se₃ by over half.", "The remaining notes are on the crystal's structure and ground state.", "r²SCAN+rVV10 puts Cu's and Ag's filled d levels too high, so such a compound's gap is typically 0.6 to 1.1 eV too narrow, and can close."], "structure": {"cell": {"a": 8.965, "b": 7.778, "c": 7.442}, "sites": [["Ag", "2a", 0, 0.1513, 0], ["Ag", "4b", 0.2416, 0.3201, 0.47], ["Sb", "2a", 0, 0.8327, 0.4846], ["Te", "2a", 0, 0.1611, 0.6236], ["Te", "2a", 0, 0.814, 0.1122], ["Te", "4b", 0.249, 0.343, 0.1025]], "relaxed_in": "r²SCAN+rVV10", "starting_structure": "a calculated one from the Alexandria database"}, "values": {"sites": {"Sb": {"isomer_shift_mm_per_s": -0.75, "quadrupole_coupling_mm_per_s": -0.48, "Vzz_1e21_V_per_m2": 1.1, "asymmetry": 0.59, "Vzz_axis": "at 85° to its shortest bond (to Te)"}}}, "ground_state": {"method": "r²SCAN+rVV10", "program": "dft", "energy_above_hull_meV_per_atom": 83, "magnetic_order": "none"}, "notes_on_the_results": {"notes": ["By Löwdin's projections, Sb's valence shell holds 1.61 s and 2.87 p electrons, of which the p orbital along the axis of Vzz holds 0.95 electrons, and the two across it 0.96 each on average. These counts move charge from anions to cations, so they compare only between sites with like neighbours, and to about 0.03 electron. In our tests an imbalance of under 0.2 electron followed the gradient poorly. In a few test crystals an s electron was worth about −19 mm/s of shift, and a p electron +1.", "The remaining notes are on the crystal's structure and ground state.", "Another structure of this formula, one from Alexandria in space group C2/m, lies 60 meV per atom below the crystal.", "Spin–orbit coupling takes the ground state's density of states at the Fermi level from 0.03 to 0.05 per eV per atom."]}, "run_times": {"this_property": ["r²SCAN+rVV10 single point with electric field gradients (16 atoms, 96 k-points): 27 s on 16 vCPUs (AMD EPYC).", "r²SCAN+rVV10 single point (16 atoms, 96 k-points): 63 s on 16 vCPUs (Intel Xeon).", "Together these used 24 vCPU-minutes."]}}